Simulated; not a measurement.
{"formula": "Ag2Al2TeSe3", "space_group": "C2", "property": "point defect", "of": {"defect": "Si on Al's site"}, "method": {"name": "r²SCAN+rVV10 supercell at one k-point, searched from several starting structures in PBEsol, corrected for its size, and set against HSE06's band edges", "program": "VASP 6.6.1, with our DFT code for the band edges and the permittivity, and pydefect 0.10.1 for the correction"}, "notes": ["Charges from +1 to −1 were calculated, in a supercell of 48 atoms whose images lie 11.1 Å apart. There, at one mean-value k-point, away from Γ, VASP relaxed twelve defect structures with PBEsol, and then, with r²SCAN+rVV10, the best at each charge that the defect held. A relaxation stops, often at its first step in the second functional, once it is predicted to gain under 4 meV more in the first or 8 meV in the second, and that gain is counted. One that runs out of steps may have up to 50 meV left. The size correction (after Kumagai and Oba) uses a static permittivity of 8.4 to 8.9 by axis.", "Only the nearest neighbours are listed, so longer bonds may be left out.", "The remaining notes are on the crystal's structure and ground state.", "r²SCAN+rVV10 puts Cu's and Ag's filled d levels too high, so such a compound's gap is typically 0.6 to 1.1 eV too narrow, and can close."], "caution": "Some of these results are doubtful; see the notes after them.", "values": {"host_band_gap_eV": 2.19, "stable_charges": [1, -1], "further_charges_may_be_stable": true, "transition_levels": [{"charges": "+1/-1", "above_valence_band_eV": 1.84, "below_conduction_band_eV": 0.35}], "formation_energy_with_fermi_level_at_valence_band_top_eV": {"+1": -0.48, "0": 1.46, "-1": 3.2}, "formation_energy_with_fermi_level_in_mid_gap_eV": 0.62, "growth_for_these_energies": {"favours_the_defect": "most", "chemical_potentials_from_elements_at_0_K_eV": {"Si": 0.0, "Al": -1.36}, "in_equilibrium_with": ["the phases into which the crystal would decompose, in its place", "elemental Si", "solid Al₂Se₃ (structure by analogy)", "solid SiSe₂ (structure by analogy)"]}, "capture_of_a_carrier": {"charge_before": -1, "captures": "hole", "zero_phonon_line_eV": 1.74, "relaxation_energy_eV": 0.72, "mean_phonon_energy_meV": null, "huang_rhys_factor": null, "classical_barrier_to_nonradiative_capture_eV": null, "emission_peak_if_radiative_eV": 1.02, "emission_width_at_300_K_eV": 0.46}}, "structure": {"cell": {"a": 12.573, "b": 6.013, "c": 6.137, "beta": 117.71}, "sites": [["Ag", "4c", 0.133, 0, 0.873], ["Al", "4c", 0.129, 0.5251, 0.3892], ["Te", "2a", 0, 0.2886, 0], ["Se", "2b", 0, 0.7369, 0.5], ["Se", "4c", 0.2495, 0.2697, 0.7107]], "relaxed_in": "r²SCAN+rVV10", "starting_structure": "a calculated one from the Open Quantum Materials Database"}, "ground_state": {"method": "r²SCAN+rVV10", "program": "our DFT code", "energy_above_hull_meV_per_atom": 29, "magnetic_order": "none"}, "notes_on_the_results": {"notes": ["Aligned by the mean electrostatic potential, HSE06's valence-band top lies 0.38 eV below r²SCAN+rVV10's, and its conduction-band bottom 0.15 eV above r²SCAN+rVV10's, whose gap is 1.66 eV with the supercell's settings. These values leave out spin–orbit coupling, which narrows the ground state's gap by 0.06 eV. Unless it is said below, a deep level stays put while those edges move, so its depth changes by that edge's shift.", "The level (+1/−1) takes more than one electron at once, but there the charge 0 lies 0.10 eV higher, so near that a negative U isn't shown.", "At a charge of +1, it has 3 Se at 2.31 Å and 1 Te at 2.52 Å, where Al had 3 Se at 2.40 Å and 1 Te at 2.60 Å. At a charge of −1, it has 2 Se at 2.45 to 2.48 Å, 1 Te at 2.69 Å and 2 Ag at 2.81 to 2.99 Å, where Al had 3 Se at 2.40 Å and 1 Te at 2.60 Å (of which 1 Se is now 3.98 Å away), and lies 1.8 Å off the site.", "These energies put the crystal 29 meV per atom above its competing phases of other formulas, which is within the functional's error, so it is taken as level with them, which narrows the chemical potentials' range or fixes them.", "At a charge of −1 the defect can capture a hole from the valence-band top, which frees 1.74 eV. The atoms then rearrange, by 14.4 amu^½ Å in mass-weighted distance, and give 0.72 eV to phonons, so the emission peaks at 1.02 eV. Of that relaxation, 0.06 eV is the correction for the cell's size, mostly for the ions' polarisation beyond it. The motion and its forces are only those within the cell. An atom moves by 1.5 Å or more, so that distance is too long if a like site lies nearer. By the forces that set off that motion, the phonons' mean energy is 14 meV, and so the Huang–Rhys factor is 52. That makes the band 0.24 eV wide at half its height in the cold, and 0.46 eV at 300 K. The two states' parabolas cross 0.36 eV up, which is the classical barrier to capture without light. Any error in HSE06's gap passes into these energies. This capture is at the level (0/−1), 1.74 eV above the valence-band top and 0.45 eV below the conduction-band bottom. That isn't among the levels above, since the state at a charge of 0 misses being stable by 0.10 eV where it comes nearest. In that state, with one unpaired electron and 74% of the atoms' spin on one Si and three Se, it has 3 Se at 2.44 Å and 1 Te at 2.61 Å, where Al had 3 Se at 2.40 Å and 1 Te at 2.60 Å. One pair of parabolas doesn't describe so long a move, so the phonons' energy, the Huang–Rhys factor and the barrier can't be trusted. In our tests in GaN, this method's emission peaks were 0.15 to 0.9 eV too low.", "These further numbers aren't settled. At a charge of 0 the search for a trapped electron found one that is bound by 0.40 eV, but only 24% of it lies on its leading atom. The distortion that traps the electron costs 0.56 eV, so that its light would peak at 1.23 eV.", "With the Fermi level less than 0.48 eV above the valence-band top its energy is below zero, so it would form until it had pushed the Fermi level back."], "on_the_method": {"known_error": "Twenty donors' levels were 0.15 eV from measured ones on average, but the seven deeper than 0.1 eV were 0.4 off and the worst 1.4; formation energies were 0.5 eV off for Schottky and Frenkel pairs, nearly all in halides, and a like calculation of neutral oxygen vacancies was 0.8 eV off."}}, "run_times": {"this_property": ["Our DFT code, r²SCAN single point, 2 runs (8 atoms): 8 s (50 k-points) and 30 s (200 k-points) on 4 vCPUs.", "Our DFT code, r²SCAN single point with band energies, 2 runs (8 atoms, 50 k-points): 9 s (bands at 5 k-points) and 18 s (bands at 106 k-points) on 4 vCPUs (AMD EPYC).", "Our DFT code, HSE06 single point with band energies (8 atoms, 50 k-points, bands at 3 k-points): 92 s on 16 vCPUs (AMD EPYC).", "Our DFT code, r²SCAN single point with band energies (8 atoms, 5×5×5 k-mesh, bands at 4 k-points): 18 s on 4 vCPUs (AMD EPYC).", "Our DFT code, r²SCAN DFPT Γ-point phonons, permittivity and Born charges with their ground state (8 atoms, 75 k-points, 7×7×7 k-mesh for the density and further k-points of its own for the field's response): 78 s on 16 vCPUs (AMD EPYC).", "pydefect, finite-size charge corrections, 16 runs: 2 to 4 s each on 4 vCPUs (AMD EPYC), summing to 49 s.", "Its runs, timed or not, include those on the perfect crystal, and any on an element, but not those behind its hull of competing phases."]}}